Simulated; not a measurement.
{"formula": "Zn4Se3S", "space_group": "R3m", "property": "refractive index and optical absorption", "method": {"name": "r²SCAN by independent particles, moved to HSE06's gap, without excitons, local fields, phonons or spin–orbit coupling", "program": "dft", "known_error": "In our tests on 54 crystals with direct gaps over 1.2 eV, it missed the refractive index measured below the gap by 3% on average, while Abbe numbers were about a quarter too high, and absorption near the edge was often only half the measured."}, "notes": ["The onsets share the error of HSE06's gap. In our tests on 150 semiconductors to which it gave 1 to 4 eV, HSE06 missed the measured gap by 0.3 eV on average, and was up to about 1 eV too narrow in ionic ones.", "The remaining notes are on the crystal's structure and ground state.", "The gap in r²SCAN is typically 20 to 30% too narrow, by our tests."], "caution": "Some of these results are doubtful; see the notes after them.", "values": {"refractive_index_at_long_wavelengths": 2.42, "electronic_permittivity": 5.86, "refractive_index_at_589_nm": 2.57, "birefringence_at_long_wavelengths": 0.002, "birefringence_at_589_nm": 0.001, "abbe_number": null, "onset_of_direct_absorption_at_1_per_μm_eV": 2.54, "onset_above_band_gap_eV": 0.06, "onset_of_direct_absorption_at_10_per_μm_eV": 3.86, "direct_absorption_at_589_nm_per_μm": 0, "efficiency_of_an_ideal_solar_cell_0.5_μm_thick_by_direct_absorption_percent": 11.3}, "structure": {"cell": {"a": 3.957, "c": 38.791}, "sites": [["Zn", "3a", 0, 0, 0], ["Zn", "3a", 0, 0, 0.2482], ["Zn", "3a", 0, 0, 0.4966], ["Zn", "3a", 0, 0, 0.7448], ["Se", "3a", 0, 0, 0.3114], ["Se", "3a", 0, 0, 0.5598], ["Se", "3a", 0, 0, 0.8082], ["S", "3a", 0, 0, 0.0602]], "relaxed_in": "r²SCAN", "starting_structure": "a calculated one from the Alexandria database"}, "ground_state": {"method": "r²SCAN", "program": "dft", "energy_above_hull_meV_per_atom": 9, "magnetic_order": "none"}, "notes_on_the_results": {"notes": ["Every transition is moved up by 0.57 eV, which makes the least direct gap 2.48 eV, as in HSE06. That is also its band gap.", "The transition across r²SCAN's least direct gap, at Γ, is allowed: its Kane energy 2|p|²/m is 6.5 eV, as a mean over polarisations (9.7 across c and 0.00 along c). That is summed over the 2 transitions within about 0.03 eV of the lowest. Another strong transition lies only 0.13 eV higher, and isn't counted.", "Some polarisation reaches 1 per μm at 2.51 eV, and at 2.63 eV all of them do, a spread of 0.12 eV. By axis, it is first reached at 2.51 eV across c and 2.63 eV along c.", "Up to 9 eV, the mean ε₂, smoothed, has peaks of 18 at 6.5 eV and 8.5 at 8.1 eV.", "The mean index rises by 0.1741 from 656 to 486 nm, for an Abbe number of 9.0, which doesn't count, since the crystal absorbs at or near those wavelengths.", "Sunlight (AM1.5G) offers 6.5 mA/cm² above the band gap of 2.48 eV, of which a film 500 nm thick on a mirror, with no reflection at its front, absorbs 5.7. With only the radiative loss of a perfect absorber with that gap, a film's efficiency would be 11.3%.", "Spin–orbit coupling, which is left out, narrows the least direct gap by 0.14 eV, and may move the onsets by as much."]}, "run_times": {"this_property": ["HSE06 single point (8 atoms, 64 k-points): 17 s on 16 vCPUs (AMD EPYC).", "r²SCAN single point with independent-particle optics, 2 runs (8 atoms, 98 k-points): 8 s (1 k-point for the optics, 14 empty bands) and 3.4 min (34 empty bands) on 4 vCPUs (AMD EPYC).", "Together these used 19 vCPU-minutes."]}}